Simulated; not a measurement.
{"formula": "SbO(AsO4)", "space_group": "P2_12_12_1", "property": "point defect", "of": {"defect": "O vacancy", "site": ["O", "4a", 0.1869, 0.0201, 0.8061]}, "method": {"name": "r²SCAN supercell at one k-point, searched from several starting structures in PBEsol, corrected for its size, and set against HSE06's band edges", "program": "VASP 6.6.1, with our DFT code for the band edges and the permittivity, and pydefect 0.10.1 for the correction", "known_error": "Seven anion vacancies' levels were 0.6 eV from measured ones on average; formation energies were 0.5 eV off for Schottky and Frenkel pairs, nearly all in halides, and a like calculation of neutral oxygen vacancies was 0.8 eV off."}, "notes": ["The remaining notes are on the crystal's structure and ground state.", "The gap in r²SCAN is typically 20 to 30% too narrow, by our tests."], "caution": "Some of these results are doubtful; see the notes after them.", "structure": {"cell": {"a": 4.923, "b": 8.789, "c": 9.215}, "sites": [["Sb", "4a", 0.1171, 0.152, 0.3972], ["As", "4a", 0.1069, 0.5291, 0.7879], ["O", "4a", 0.0503, 0.5011, 0.9675], ["O", "4a", 0.0797, 0.8243, 0.0283], ["O", "4a", 0.1778, 0.6123, 0.2454], ["O", "4a", 0.1869, 0.0201, 0.8061], ["O", "4a", 0.2226, 0.706, 0.7494]], "relaxed_in": "r²SCAN", "starting_structure": "a calculated one from the Materials Project"}, "values": {"host_band_gap_eV": 3.97, "stable_charges": [2, 0, -1], "transition_levels": [{"charges": "+2/0", "above_valence_band_eV": 2.13, "below_conduction_band_eV": 1.84}, {"charges": "0/-1", "above_valence_band_eV": 3.58, "below_conduction_band_eV": 0.39}], "formation_energy_with_fermi_level_at_valence_band_top_eV": {"+2": -3.0, "+1": -0.18, "0": 1.26, "-1": 4.84, "-2": 8.85}, "formation_energy_with_fermi_level_in_mid_gap_eV": 0.96, "growth_for_these_energies": {"favours_the_defect": "most", "chemical_potentials_from_elements_at_0_K_eV": {"O": -1.38}, "in_equilibrium_with": ["solid As₂O₃ from the Materials Project", "solid SbO₂ from the Materials Project"]}, "opposite_growth": {"chemical_potentials_from_elements_at_0_K_eV": {"O": -1.1}, "in_equilibrium_with": ["O₂ gas at 1000 K and 1 bar"], "adds_to_formation_energy_eV": 0.28}, "unpaired_electrons": {"+2": 0, "0": 0, "-1": 1}, "capture_of_a_carrier": {"charge_before": -1, "captures": "hole", "zero_phonon_line_eV": 3.58, "relaxation_energy_eV": 0.8, "mean_phonon_energy_meV": 71, "huang_rhys_factor": null, "classical_barrier_to_nonradiative_capture_eV": 2.42, "emission_peak_if_radiative_eV": 2.78, "emission_width_at_300_K_eV": 0.6}}, "ground_state": {"method": "r²SCAN", "program": "our DFT code", "energy_above_hull_meV_per_atom": 0, "magnetic_order": "none"}, "notes_on_the_results": {"notes": ["Charges from +2 to −2 were calculated, in a supercell of 56 atoms whose images lie 9.8 Å apart. There, at one mean-value k-point, away from Γ, VASP relaxed 16 defect structures with PBEsol, and then, with r²SCAN, the best at each charge that the defect held. A relaxation stops, often at its first step in the second functional, once it is predicted to gain under 4 meV more in the first or 8 meV in the second, and that gain is counted. One that runs out of steps may have up to 50 meV left. The size correction (after Kumagai and Oba) uses a static permittivity of 6.5 to 8.4 by axis. Of three sites it is on the one that is lowest at a charge of +2, by 0.41 and 0.66 eV in PBEsol. Its other charges were started only there, and on another site its levels may differ. Of the five sites that O has, only three were calculated.", "Aligned by the mean electrostatic potential, HSE06's valence-band top lies 0.89 eV below r²SCAN's, and its conduction-band bottom 0.34 eV above r²SCAN's, whose gap is 2.74 eV with the supercell's settings. These values leave out spin–orbit coupling, which hardly changes the ground state's gap. Unless it is said below, a deep level stays put while those edges move, so its depth changes by that edge's shift.", "The level (+2/0) takes more than one electron at once (negative U), and there the charge +1 lies 0.69 eV higher.", "At a charge of +2, one As atom nearby moves 1.2 Å away from the site, and then has 4 O at 1.66 to 1.83 Å. At a charge of 0, its nearest As (at first 1.69 Å away) moves about 0.2 Å inwards, and its nearest Sb (at first 1.98 Å away) moves about 0.1 Å outwards. At a charge of −1, with one unpaired electron, its nearest As (at first 1.69 Å away) moves about 0.2 Å inwards, and its nearest Sb (at first 1.98 Å away) moves about 0.05 Å inwards.", "At a charge of −1 the defect can capture a hole from the valence-band top, which frees 3.58 eV. The atoms then move, by 4.1 amu^½ Å in mass-weighted distance, and give 0.80 eV to phonons, so the emission peaks at 2.78 eV. Of that relaxation, 0.32 eV is the correction for the cell's size, mostly for the ions' polarisation beyond it. The motion and its forces are only those within the cell. By the forces that set off that motion, the phonons' mean energy is 71 meV, and so the Huang–Rhys factor is 11. That makes the band 0.56 eV wide at half its height in the cold, and 0.60 eV at 300 K. The two states' parabolas cross 2.4 eV up, which is the classical barrier to capture without light. Any error in HSE06's gap passes into these energies. Stiff modes rule the phonons' mean energy, and far softer ones the atoms' motion, so that Huang–Rhys factor can't be trusted. The hole is taken from its band's edge, though by this method it first traps itself in this crystal, by 0.86 eV, which would lower the zero-phonon line by as much. In our tests in GaN, this method's emission peaks were 0.15 to 0.9 eV too low.", "O₂ is taken as no richer than at 1000 K and 1 bar, and all else is at 0 K. With the Fermi level less than 1.50 eV above the valence-band top its energy is below zero, so it would form until it had pushed the Fermi level back.", "Only the nearest neighbours are listed, so longer bonds may be left out. HSE06 often makes so wide a gap too narrow, by a few tenths of an eV or, in the widest, by over 2 eV, so levels may lie further from one edge or both than is given, and one just inside the true gap may be missed. The edges' error also passes into the formation energies of charged states, and of those with a shallow or localised carrier.", "The remaining notes are on the crystal's structure and ground state.", "Only estimates put some other structures of this formula higher, so one may still be lower. They rest partly on a stored DFT result in our DFT code's r²SCAN+rVV10, shifted by a fit to the scale of our DFT code's r²SCAN, and partly on a structure that a learned potential relaxed, and DFT didn't."]}, "run_times": {"this_property": ["Our DFT code, r²SCAN single point (28 atoms, 24 k-points): 16 s on 4 vCPUs (AMD EPYC).", "Our DFT code, HSE06 single point with band energies (28 atoms, 45 k-points, bands at 1 k-point): 3.5 min on 16 vCPUs (AMD EPYC).", "Our DFT code, r²SCAN single point with band energies (28 atoms, 54 k-points, bands at 4 k-points): 37 s on 4 vCPUs (AMD EPYC).", "Our DFT code, r²SCAN DFPT Γ-point phonons, permittivity and Born charges with their ground state (28 atoms, 54 k-points, further k-points of its own for the field's response): 2.5 min on 16 vCPUs (AMD EPYC).", "pydefect, finite-size charge corrections, 17 runs: 2 to 3 s each on 4 vCPUs, summing to 38 s.", "Its runs, timed or not, include those on the perfect crystal, and any on an element, but not those behind its hull of competing phases."]}}